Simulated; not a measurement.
{"formula": "BaCaAu2Sn2", "space_group": "P-3m1", "property": "plasma frequency and Fermi velocity", "method": {"name": "r²SCAN", "program": "The DFT code and BoltzTraP2 26.3.1", "known_error": "In our tests on 28 metals, its plasma frequencies missed the measured ones by 13% in the median and were mostly too high, most of all in the magnets Fe and FeSn, at 1.7 and 2.6 times the measured."}, "notes": ["BoltzTraP2 interpolated the bands from 161 irreducible k-points. The sums over the Fermi surface are at 300 K, without spin–orbit coupling. The plasma frequency is Drude's, unscreened. All electrons are taken to have one mean free path λ, which isn't calculated. Correlations that make electrons heavier are left out."], "values": {"plasma_frequency_eV": 3.54, "rms_fermi_velocity_1e5_m_per_s": 6.32, "resistivity_times_mean_free_path_1e-16_ohm_m2": 26.3, "lowest_plasma_frequency_eV": 2.91, "highest_plasma_frequency_eV": 3.82, "resistivity_times_mean_free_path_along_best_axis_1e-16_ohm_m2": 23.8, "resistivity_times_mean_free_path_along_worst_axis_1e-16_ohm_m2": 33.1}, "structure": {"cell": {"a": 4.835, "c": 8.053}, "sites": [["Ba", "1a", 0, 0, 0], ["Ca", "1b", 0, 0, 0.5], ["Au", "2d", "1/3", "2/3", 0.3151], ["Sn", "2d", "1/3", "2/3", 0.7041]], "relaxed_in": "r²SCAN", "starting_structure": "a calculated one from the Alexandria database"}, "ground_state": {"method": "r²SCAN", "program": "dft", "energy_above_hull_meV_per_atom": 8, "magnetic_order": "none"}, "notes_on_the_results": {"notes": ["The plasma frequency is 3.82 eV in the ab plane and 2.91 along c, with a root mean square of 3.54. On their own k-mesh, these sums have 0.33 states per eV and atom at the Fermi level.", "The resistivity times λ is 23.8 × 10⁻¹⁶ Ω m² in the ab plane and 33.1 along c, with a harmonic mean of 26.3."]}, "run_times": {"this_property": ["r²SCAN single point with band energies, 2 runs (6 atoms, 320 k-points): 13 s (bands at 69 k-points) and 23 s (bands at 161 k-points) on 4 vCPUs (AMD EPYC).", "r²SCAN single point with band energies (6 atoms, 320 k-points, bands at 320 k-points): 9 s on 16 vCPUs (AMD EPYC).", "BoltzTraP2, band interpolation and Boltzmann transport, 2 runs (6 atoms, 5 bands): 8 s (69 irreducible k-points) and 9 s (161 irreducible k-points) on 4 vCPUs (AMD EPYC).", "Together these used 5.9 vCPU-minutes."]}}